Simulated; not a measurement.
{"formula": "La2Co3Ru", "space_group": "Cm", "property": "Mössbauer parameters", "of": {"nucleus": "99Ru"}, "method": {"name": "r²SCAN", "program": "dft", "known_error": "In our tests its isomer shifts missed 11 measured ones by 0.06 mm/s on average, of a range of 1.9."}, "notes": ["The parameters are for atoms at rest. Velocities are for the γ ray of 89.4 keV. The coupling is eQVzz, for the excited level's tabulated quadrupole moment Q of +231 mb (Stone, IAEA, INDC(NDS)-0833, 2021).", "The hyperfine field rests on the calculated magnetic order, leaves out its orbital and dipolar parts, which can be as large, and isn't given as a value. In our tests on two oxides, with parallel spins, it was 0.9 and 2.9 times the measured one.", "The isomer shift is against Ru metal, from the density at the nucleus by a straight line that is fitted to the measured shifts of 11 sites. Four of those are complex ions, which we calculated in salts of our own choice. We haven't compared this nucleus's calculated couplings with measured ones.", "The gradients are those of the magnetic state, whose order, uneven filling of the orbitals or slight distortion can give a site a gradient or an asymmetry that the structure's symmetry forbids.", "Where the asymmetry is near 1, the signs and Vzz's axis say little.", "The remaining notes are on the crystal's structure and ground state.", "The crystal's structure is within 0.1 Å of space group C2/m.", "r²SCAN puts the magnetic metals Cr, Fe and Co too low in energy beside many of their compounds, so one that has been made can seem unstable, most of all where that element is among its competing phases.", "r²SCAN can give a metal moments that are too large, or that the real one lacks, and can choose the wrong order."], "caution": "The crystal's structure or ground state is in some doubt; see the notes after the results.", "values": {"sites": {"Ru": {"isomer_shift_mm_per_s": 0.03, "quadrupole_coupling_mm_per_s": -0.47, "Vzz_1e21_V_per_m2": -6.11, "asymmetry": 0.85, "Vzz_axis": "at 32° to its shortest bond (to Co)", "contact_hyperfine_field_T": null}}}, "structure": {"cell": {"a": 9.09, "b": 5.011, "c": 5.389, "beta": 120.39}, "sites": [["La", "2a", 0, 0, 0], ["La", "2a", 0.2459, 0, 0.7177], ["Co", "2a", 0.6167, 0, 0.8445], ["Co", "4b", 0.3728, 0.2513, 0.3566], ["Ru", "2a", 0.623, 0, 0.3516]], "relaxed_in": "r²SCAN", "starting_structure": "a guess, made by putting other elements into a known structure and scaling its cell"}, "ground_state": {"method": "r²SCAN", "program": "dft", "energy_above_hull_meV_per_atom": 151, "magnetic_order": "antiferromagnetic"}, "notes_on_the_results": {"notes": ["At Ru the calculation gives a contact hyperfine field of size 24.4 T.", "By Löwdin's projections, Ru's d orbitals hold 7.46 electrons, and dxy + dx²−y² − (dxz + dyz)/2 − dz² is +0.19, with z along the axis of Vzz. These counts move charge from anions to cations, so they compare only between sites with like neighbours, and to about 0.03 electron. A positive imbalance makes Vzz more positive, but uneven p orbitals, which aren't counted, often outweigh it.", "The remaining notes are on the crystal's structure and ground state.", "The crystal's relaxation began in space group R-3m with 6 atoms in the primitive cell, and didn't keep that symmetry.", "Against the structure on which the magnetic orders were first compared, the lowest one's relaxation strains the crystal by up to 7.9% and shifts atoms by up to 0.07 Å."]}, "run_times": {"this_property": ["r²SCAN single point with electric field gradients, 2 runs (12 atoms, spin-polarised): 2.5 min (400 k-points) and 3.3 min (960 k-points) on 16 vCPUs (AMD EPYC).", "r²SCAN single point (12 atoms, 512 k-points, spin-polarised): 1.9 min on 16 vCPUs (AMD EPYC).", "Together these used 2.0 vCPU-hours."]}}